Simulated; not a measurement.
{"film": "Ru", "face": "Ru(0001)", "precursor": "Ru(chd)(CO)3", "co_reactants": ["O2", "NH3"], "abbreviations": {"chd": "1,3-cyclohexadiene, C6H8", "C6H6": "benzene, C6H6"}, "about": "A calculated cycle of thermal atomic layer deposition (ALD), in growth on one face of the film itself, so it says nothing of nucleation on another material. Its values are calculated, and use a measurement only where they say so. The precursor and the process may never have been tried, and volatility wasn't calculated. * marks an adsorbed species, (g) a gas and (s) a solid. Formulas show which atoms are joined, and no multiple bonds.", "caveat": "In rev-vdW-DF2's tests of this slab with Cl, CO and an adatom, a finer k-mesh than the energies' moved an energy of adsorption by up to 0.01 eV (0.5%), a wider cell (where the site was the same) by 0.01 eV (0.6%), and more held layers by 0.07 eV (3.3%), where the percentages are of those energies' mean size.", "series": ["Thermal ALD on Ru(0001) with O2 and then NH3, in which the metal's precursor changes", "Thermal ALD on Ru(0001) from Ru(chd)(CO)3, in which the co-reactant changes", "Thermal ALD from Ru(chd)(CO)3 and O2 and then NH3, in which the film or its face changes"], "conditions": "Ru(chd)(CO)3 at 10 Pa for 2 s, then O2 at 100 Pa for 10 s, then NH3 at 100 Pa for 10 s, each followed by 5 s in vacuum.", "method": {"slab": "The slab was cut from the crystal at rev-vdW-DF2's lattice (a = 2.711, c = 4.276 Å), and is 6.4 Å thick, with its lowest 50% of atoms held.", "dft": "Plane-wave PAW DFT in our DFT code. Each adsorbed fragment and each step was calculated alone on a slab about 11 to 14 Å wide. Learned potentials proposed poses and paths, and rev-vdW-DF2 gave the structures and the adsorbates' harmonic vibrations. r²SCAN+rVV10, optB88-vdW and RPBE are single points on those. optB88-vdW is close kin to rev-vdW-DF2, so their agreement shows little. RPBE has no dispersion, and can leave a molecule unbound on those structures, which acts as a false barrier to its landing, so its kinetics means little for bulky precursors.", "network": "The steps were listed by rule: the loss of each ligand, the scissions of small fragments, chosen transfers of H and of ligands, and the ways to volatile products. A step outside that list may be faster. A metal complex or silane that any of our cycles doses is taken only in the pose in which it lands, even where a step makes it on the face. Some have a form that is lower by 0.2 to about 2 eV, so such a step can be far too slow. A larger ligand breaks down only by the one or two routes that a rough search with the learned potential PET-MAD found easiest, and takes H in one order. That choice matters: for one Ru precursor, adding other cycles' carbon fragments cut the growth 7 to 600 times, and the precursor's own deposition thousands of times.", "rates": "Harmonic transition-state theory, on the adsorbates' own modes less a saddle's lowest, with those under 50 cm⁻¹ raised to that, and ideal gases with their full entropy. There's no tunnelling, and equivalent paths count once. Diffusion and a molecule's landing in its adsorbed state are assumed to have no barrier. An atom joins or leaves a solid, with no barrier, as a bare adatom. On a flat face a lone one usually lies well above the solid, so the last ligand may leave more easily at a real step or island. A metal atom can also do so with one of the face's O, as at a kink, and in a further run with one halogen. Either can give etching, which may or may not be real. Where DFT's layers of a compound film's own elements, or of Al or Zn, gather into islands, atoms also pass straight between those and the solids, which can speed etching as well as growth, though a step's values are a lone adatom's. Other atoms first have to leave theirs.", "simulation": "Our own mean-field rate equations, with 15 sites a nm² and nothing fitted to measurements, ran from the clean face for up to 100 cycles. Residues can go on building up for thousands, so even a growth that isn't marked as still changing may later fall, or stop. By-products never return, one with a metal, Si or B but no C or H leaves no faster than its vapour pressure in that functional allows (where it isn't also a reactant, and the calculated solids and 100 Pa of O2 can make it up; RPBE's is often many powers of ten above the others', and can give false etching), and the face keeps its structure. In a cycle, residues stay on top and block the face, and a solid that their chemical potentials favour is only noted. The precursor was also run by itself, on the steps that all its cycles on this face share, and once more with its metal's carbides, nitrides, oxides and phosphides free to grow and one atomic layer of the film within reach. Any carbon of its own can also become graphite, with no barrier, in a third such run, and in no other. In those three its own O, and its N except on a nitride, are crowded as its other fragments are. No other solid has a surface of its own, so the model can miss the growth of an oxide that ends a real window. The cycles ended sooner only where they repeated exactly, or were very slow to integrate. Any others are marked as still changing if their deposit varied by over 5% plus 0.005 atoms a nm² in the last 30, unless they swing. A swing's mean can depend on the time steps. Bare foreign adatoms that are under 1e-20 a site name no solid, unless the face also holds islands of them, or bare carbon chains.", "crowding": "A fragment's binding weakens as in DFT's layers of it, or of one with the same two or more atoms other than H, and steeply beyond the densest, which a small cell can make too sharp for a large ligand. Any other, and NH3, is raised by the layer's spreading pressure times its van der Waals footprint, and if it's volatile by at most its binding. Any attraction in DFT's layers is left out, unless single atoms gather into islands. A gas with a calculated vapour pressure counts as volatile above 1e-4 Pa, a sharp switch that can itself start or stop the growth. Only this cycle's own layers lend their curves, so another cycle on this face may crowd the same fragment differently. A molecule that may lie on top of the layer takes almost no room, so one that evaporates slowly can pile up past a layer. A metal complex's saddle is raised as its reactants are, and any other by the mean of its two sides. There are no hydrogen bonds between unlike species, so NH3 and H2O are hindered too much. In 5678 of our rev-vdW-DF2 calculations of a fragment or a saddle in a layer of another, made after this rule was chosen, the mean rise was 0.52 eV, and 0.80 eV by this rule, whose mean error was 0.50 eV (77% of the rises' mean size). 40% of those layers were of O, CO, Cl or F, and 75% on pure metals. A full layer can jam, since a step's products need their whole size in it, which can give a false lack of growth. Growth can be very sensitive to those sizes: making one residue 7% smaller cut one cycle's a hundredfold, and giving fragments that differ only in H their own sizes, in place of one, moved some onsets by over 200 K, in several functionals alike. The model also assumes that H crowds only H, that bare metal atoms crowd only each other, that a co-reactant's own O, N, halogen, Si, B, Al or Zn species crowd only each other (but for O beside a halide or oxide precursor), and that all the rest crowd each other. In DFT's layers those groups do crowd each other. The assumption stands in for a real layer's defects and for reactions on top of it, so the groups' amounts can add up to more than a real face holds. One further run has a single group. Where a layer was calculated in two cells, and its lone fragment binds more strongly in the wider one than in the narrower, that gain is left out, as is any smaller repulsion."}, "checks_against_measurements": ["This model missed our pass mark against published processes (70% of each outcome right, and temperatures within 50 K, better than guessing their median and 75% in order). So did an earlier version, whose cases guided its changes. It ran at its own doses, on flat faces, and is fitted to no case, but wasn't built blind to any. Growth counted, self-limited or not, at any temperature that the paper tried, unless one foreign solid stayed favoured. The figures are rev-vdW-DF2's. Its new cases are too few for a pass. Of 6 processes that grew the metal, it grew it in 3, but all of those are just old cases with one more dose. In 6 that grew an oxide or a nitride, it grew no metal, but nothing else either. For 7 precursors, its temperatures of decomposition were a mean 219 K from the published ones (42% of the absolute temperature; +162 K with its sign), or 120 K (23%; +40 K) if their carbon can become graphite, against 85 K for guessing their median. Many of the published ones are only upper bounds, and one is disputed. On the old cases, which are no test of the changes, it grew the metal in 19 of the 24 that did (RPBE in 4, and rev-vdW-DF2 in 2 if every adsorbate crowds every other), and wrongly in 3 of the 11 that didn't. It was off by 78 K (16%; +58 K) in 18 lowest reported temperatures of growth, against 47 K for guessing, and by 267 K (50%; +255 K) in 8 of decomposition, or 126 K (24%; +37 K) with graphite, against 86 K. Temperatures outside 50 to 650 °C count as those ends, and without graphite 9 of the 15 precursors didn't decompose below 650 °C. Most of the processes that grew the metal burn the ligands of Ru, Rh or Ir, and none confirms the model's growth from a chloride, or of a silicide or an aluminide.", "Against the tabulated enthalpies of 26 whole reactions of 12 precursors (halides, carbonyls and RuO₄), for each molecule of precursor, the mean absolute error was 1.57 eV (47% of the mean size) in rev-vdW-DF2, 1.59 (47%) in r²SCAN+rVV10, 1.94 (57%) in optB88-vdW and 1.76 (52%) in RPBE. Every one was too far uphill in every method, so the methods' spread doesn't show this error. VASP repeated three of them in all but RPBE, and was a further 0.05 to 0.36 eV uphill (2% to 13% of the error). In rev-vdW-DF2, 93 differences between them of over 0.3 eV (5.1 on average) were 15% off, and 95% had the right sign. So rev-vdW-DF2 missed our pass mark (0.5 eV and 15%). For 3 that burn two precursors' ligands, the mean absolute error was 5.53 eV (8.9% of the mean size) in rev-vdW-DF2, 4.46 (7.1%) in r²SCAN+rVV10, 5.67 (9.1%) in optB88-vdW and 4.88 (7.8%) in RPBE. So rev-vdW-DF2 missed our pass mark (the same).", "Against 15 barriers of small molecules on Ru, Rh, Ir and NiAl, derived from measurements (three are those of functionals that match molecular beams, one of them RPBE), the mean absolute error was 0.41 eV (46% of the mean size) in rev-vdW-DF2, 0.50 (55%) in r²SCAN+rVV10, 0.35 (39%) in optB88-vdW and 0.16 (18%) in RPBE. On average rev-vdW-DF2 put the 7 from the gas 0.56 eV (77%) too low, the 5 splittings on the surface 0.29 eV (31%) too low and the 3 recombinations 0.28 eV (22%) too high. In rev-vdW-DF2, 29 differences between them of over 0.2 eV (0.87 on average) were 58% off, and 86% had the right sign. So rev-vdW-DF2 missed our pass mark (0.2 eV and 25%, with differences under 50% off and 85% right in sign). RPBE met it. Trends between faces are barely tested. No measured case had a halogen, a precursor or a large ligand, or was on Mo or a silicide.", "Against 9 binding energies of H, O and small molecules on Ru, Rh and Ir, derived from measurements, the mean absolute error was 0.33 eV (29% of the mean size) in rev-vdW-DF2, 0.49 (43%) in r²SCAN+rVV10, 0.33 (29%) in optB88-vdW and 0.29 (25%) in RPBE. In rev-vdW-DF2, all of them were too strong. RPBE's error is mostly that of NH₃ and two alkanes, which it binds too weakly or not at all. In rev-vdW-DF2, 7 differences between them of over 0.2 eV (0.61 on average) were 25% off, and 100% had the right sign. So rev-vdW-DF2 missed our pass mark (0.2 eV and 25%, with differences under 50% off and 85% right in sign). Trends between faces are barely tested. No measured case had a halogen, a precursor or a large ligand, or was on Mo or a compound."], "this_network": {"fragments": 110, "steps": {"with a saddle": 178, "with no saddle on their lowest proposed path": 3, "with an estimated top": 5}, "layers": 17}, "how_steps_are_given": "Each functional's list is the reaction energy and the barrier (electronic, in eV), and log10 of the rate constant per second at 200, 300 and 400 °C. All are for the bare face, and count from reactants that lie apart, so crowding changes them. A rate is the constant times each reactant's coverage, and a landing's is for one site at its dose's pressure. The bonds and the prefactor are rev-vdW-DF2's, and the prefactor goes with the electronic barrier at 300 °C. The lists of fastest steps rank only scissions, chosen transfers and desorption, and not additions or most other reverse steps, which may be faster.", "cycle": {"simulation": "rev-vdW-DF2's at 75 °C", "outcome": "self-limited growth", "its last cycle's balance for each Ru atom, to two figures, without traces but with side reactions, which an endless supply of gas can make huge": "Ru(chd)(CO)3(g) + 1.5 O2(g) → Ru(s) + 0.085 chd(g) + 0.92 C6H6(g) + 3 CO2(g) + 0.92 H2(g)", "doubt": "For its gases to leave at 75 °C, the model's crowding has to weaken their binding: C6H6's by at least 1.2 eV. On a real face they may stay, or react in another way.", "route": "One closed route along that cycle's net flows, for one unit of Ru. Others run beside it, so its net reaction needn't be the balance. On balance this route takes up no NH3.", "net": {"reaction": "Ru(chd)(CO)3(g) + 3/2 O2(g) → Ru(s) + C6H6(g) + 3 CO2(g) + H2(g)", "electronic energy, and free energy at 200, 300 and 400 °C with each gas at 1 bar, in eV": {"rev-vdW-DF2": [-6.98, -8.48, -8.76, -9.03], "r²SCAN+rVV10": [-6.8, -8.3, -8.58, -8.85], "optB88-vdW": [-6.96, -8.46, -8.74, -9.01], "RPBE": [-7.02, -8.52, -8.8, -9.07]}, "agreement": "The functionals agree on the sign at 300 °C, where they differ by up to 0.22 eV, or 3% of its mean size.", "by_other_methods": {"about": "Enthalpy at 298 K, partly from measurement. The gases and the solid's free atoms are in each method, in Gaussians, with rev-vdW-DF2's vibrations. The atoms condense by their elements' measured enthalpies of sublimation (CRC Handbook, 2000), and a compound forms from its elements in rev-vdW-DF2. It has no spin–orbit coupling, whose lowering of a heavy atom would put deposition further downhill. No rate or simulation uses it. Against the tabulated enthalpies of 12 reductions of gaseous halides and oxides by H₂, the mean absolute error was 0.46 eV (20% of the mean size) in ωB97M-V, 0.55 (23%) in ωB97M(2) and 0.35 (15%) in CCSD(T). So ωB97M-V missed our pass mark (0.5 eV and 15%). On the 26 reactions by which the slabs' methods were checked, the mean absolute error was 0.72 eV (21% of the mean size) in ωB97M-V, 0.85 (25%) in ωB97M(2) and 0.32 (9.4%) in CCSD(T). On the 3 that burn ligands, the mean absolute error was 1.68 eV (2.7% of the mean size) in ωB97M-V, 1.68 (2.7%) in ωB97M(2) and 0.32 (2.1%) in CCSD(T) (on the 1 that gave a value). No scored case had Rh or Ir.", "enthalpy_at_25_°C_eV": {"CCSD(T)": -7.06, "ωB97M-V": -7.63, "ωB97M(2)": -6.71}}}, "doses": [{"dose": "Ru(chd)(CO)3", "sum": "Ru(chd)(CO)3(g) → Ru(s) + C6H6(g) + H2(g) + 3 CO*", "steps": [{"step": "Ru(chd)(CO)3(g) → Ru(chd)(CO)3*", "rev-vdW-DF2": [-3.74, 0.0, 3.7, 3.7, 3.6], "r²SCAN+rVV10": [-4.39, 0.0, 3.7, 3.7, 3.6], "optB88-vdW": [-3.45, 0.0, 3.7, 3.7, 3.6], "RPBE": [0.0, 3.7, 3.7, 3.6]}, {"step": "Ru(chd)(CO)3* → Ru(cyclo[CH2CHCHCHCHCH])(CO)3* + H*", "rev-vdW-DF2": [-0.33, 0.54, 10.2, 10.9, 11.4], "r²SCAN+rVV10": [-0.39, 0.52, 10.5, 11.1, 11.6], "optB88-vdW": [-0.27, 0.59, 9.7, 10.5, 11.0], "RPBE": [0.07, 0.92, 6.2, 7.6, 8.6], "bonds_at_the_saddle": "C–H 1.42 Å", "log10_prefactor": 15.7}, {"step": "Ru(cyclo[CH2CHCHCHCHCH])(CO)3* → Ru(CO)3* + cyclo[CH2CHCHCHCHCH]*", "rev-vdW-DF2": [-1.02, 0.12, 12.1, 12.3, 12.5], "r²SCAN+rVV10": [-1.06, 0.16, 11.7, 12.0, 12.2], "optB88-vdW": [-1.04, 0.0, 13.0, 13.1, 13.1], "RPBE": [-1.02, 0.01, 13.0, 13.1, 13.1], "bonds_at_the_saddle": "Ru–C 2.49 Å", "log10_prefactor": 13.4}, {"step": "cyclo[CH2CHCHCHCHCH]* → C6H6* + H*", "rev-vdW-DF2": [-0.62, 0.47, 9.4, 10.1, 10.6], "r²SCAN+rVV10": [-0.7, 0.51, 9.0, 9.8, 10.3], "optB88-vdW": [-0.53, 0.53, 8.7, 9.5, 10.1], "RPBE": [-0.48, 0.55, 8.5, 9.4, 10.0], "bonds_at_the_saddle": "C–H 1.60 Å", "log10_prefactor": 14.2}, {"step": "C6H6* → C6H6(g)", "rev-vdW-DF2": [2.45, 2.45, -9.6, -5.1, -1.9], "r²SCAN+rVV10": [2.83, 2.83, -13.7, -8.5, -4.8], "optB88-vdW": [2.2, 2.2, -7.0, -2.9, -0.1], "RPBE": [0.64, 0.64, 9.6, 10.8, 11.6], "log10_prefactor": 16.4}, {"step": "Ru(CO)3* → Ru(CO)2* + CO*", "note": "Its top isn't a converged saddle, but is held where a learned potential's was.", "rev-vdW-DF2": [-0.11, 0.21, 11.0, 11.3, 11.6], "r²SCAN+rVV10": [-0.18, 0.24, 10.7, 11.1, 11.4], "optB88-vdW": [-0.08, 0.23, 10.8, 11.2, 11.5], "RPBE": [-0.05, 0.26, 10.4, 10.9, 11.2], "log10_prefactor": 13.2}, {"step": "Ru(CO)2* → Ru(CO)* + CO*", "rev-vdW-DF2": [0.18, 0.41, 9.1, 9.9, 10.5], "r²SCAN+rVV10": [0.25, 0.51, 8.0, 9.0, 9.7], "optB88-vdW": [0.07, 0.33, 10.0, 10.6, 11.1], "RPBE": [-0.23, 0.13, 12.1, 12.4, 12.6], "bonds_at_the_saddle": "Ru–O 3.27 Å", "log10_prefactor": 13.5}, {"step": "Ru(CO)* → Ru* + CO*", "rev-vdW-DF2": [-0.19, 0.27, 10.0, 10.5, 10.9], "r²SCAN+rVV10": [-0.21, 0.27, 9.9, 10.5, 10.8], "optB88-vdW": [-0.22, 0.26, 10.1, 10.5, 10.9], "RPBE": [-0.22, 0.31, 9.6, 10.2, 10.6], "bonds_at_the_saddle": "Ru–C 2.84 Å", "log10_prefactor": 12.9}, {"step": "2 H* → H2*, with no saddle by assumption", "note": "Many starts of H2* fell apart as they relaxed on the learned potential PET-MAD, so the simulation lets it split and rejoin with no saddle, beside any path that has one. DFT didn't test that.", "reaction_energy_eV": {"rev-vdW-DF2": 0.71, "r²SCAN+rVV10": 0.77, "optB88-vdW": 0.67, "RPBE": 0.66}}, {"step": "H2* → H2(g)", "rev-vdW-DF2": [0.52, 0.52, 9.1, 9.9, 10.5], "r²SCAN+rVV10": [0.69, 0.69, 7.3, 8.5, 9.3], "optB88-vdW": [0.44, 0.44, 9.9, 10.6, 11.1], "RPBE": [0.28, 0.28, 11.6, 12.0, 12.3], "log10_prefactor": 14.5}, {"step": "Ru* → Ru(s)", "reaction_energy_eV": {"rev-vdW-DF2": -1.34, "r²SCAN+rVV10": -1.37, "optB88-vdW": -1.26, "RPBE": -1.24}}]}, {"dose": "O2", "sum": "3/2 O2(g) + 3 CO* → 3 CO2(g)", "steps": [{"step": "O2(g) → O2*", "times": "3/2", "rev-vdW-DF2": [-1.0, 0.0, 5.2, 5.1, 5.1], "r²SCAN+rVV10": [-0.82, 0.0, 5.2, 5.1, 5.1], "optB88-vdW": [-1.02, 0.0, 5.2, 5.1, 5.1], "RPBE": [-0.36, 0.0, 5.2, 5.0, 4.7]}, {"step": "O2* → 2 O*, with no saddle by assumption", "times": "3/2", "note": "Many starts of O2* fell apart as they relaxed on the learned potential PET-MAD, so the simulation lets it split and rejoin with no saddle, beside any path that has one. DFT didn't test that.", "reaction_energy_eV": {"rev-vdW-DF2": -5.12, "r²SCAN+rVV10": -5.59, "optB88-vdW": -5.11, "RPBE": -4.73}}, {"step": "CO* + O* → CO2*", "times": "3", "rev-vdW-DF2": [1.39, 1.67, -4.9, -1.8, 0.4], "r²SCAN+rVV10": [1.45, 1.85, -6.7, -0.9], "optB88-vdW": [1.46, 1.68, -5.0, -1.9, 0.3], "RPBE": [1.5, 1.68, -4.9, -1.8, 0.3], "bonds_at_the_saddle": "O–C 1.69 Å", "log10_prefactor": 12.9}, {"step": "CO2* → CO2(g)", "times": "3", "rev-vdW-DF2": [0.5, 0.5, 10.9, 11.8, 12.4], "r²SCAN+rVV10": [0.74, 0.74, 8.3, 9.7, 10.6], "optB88-vdW": [0.45, 0.45, 11.4, 12.2, 12.8], "RPBE": [-0.37, 0.0, 13.0, 13.1, 13.1], "log10_prefactor": 16.2}]}]}, "competing_reactions": {"fastest_steps_of_each_reactant_and_ligand": {"Ru(chd)(CO)3*": [{"step": "Ru(chd)(CO)3* → Ru(chd)(CO)2* + CO*", "rev-vdW-DF2": [-0.52, 0.2, 11.0, 11.4, 11.7], "r²SCAN+rVV10": [-0.49, 0.23, 10.7, 11.2, 11.5], "optB88-vdW": [-0.64, 0.11, 12.0, 12.2, 12.4], "RPBE": [-0.77, 0.14, 11.6, 11.9, 12.1], "bonds_at_the_saddle": "Ru–C 2.72 Å", "log10_prefactor": 13.2}, {"step": "Ru(chd)(CO)3* → Ru(cyclo[CH2CHCHCHCHCH])(CO)3* + H*", "values": "as above"}, {"step": "Ru(chd)(CO)3* + O* → Ru(chd)(CO)2* + CO2*", "note": "Its top isn't a converged saddle, but is held where a learned potential's was.", "rev-vdW-DF2": [0.87, 1.57], "r²SCAN+rVV10": [0.96, 1.76, -3.7, -0.5, 1.8], "optB88-vdW": [0.82, 1.44, -0.3, 2.4, 4.3], "RPBE": [0.73, 1.53, 1.6, 3.6], "log10_prefactor": 15.0}, {"step": "Ru(chd)(CO)3* → Ru(chd)(CO)3(g)", "rev-vdW-DF2": [3.74, 3.74, -19.1, -12.2, -7.3], "r²SCAN+rVV10": [4.39, 4.39, -26.0, -17.9, -12.2], "optB88-vdW": [3.45, 3.45, -16.0, -9.6, -5.2], "RPBE": [8.0, 10.2, 11.7], "log10_prefactor": 20.7}], "O2*": [{"step": "O2* → 2 O*", "note": "Its lowest proposed path had no saddle. Any further barrier is the height of a pose on that path over the lowest one.", "rev-vdW-DF2": [-5.12, 0.0, 13.0, 13.1, 13.1], "r²SCAN+rVV10": [-5.59, 0.0, 13.0, 13.1, 13.1], "optB88-vdW": [-5.11, 0.0, 13.0, 13.1, 13.1], "RPBE": [-4.73, 0.0, 13.0, 13.1, 13.1], "log10_prefactor": 13.1}, {"step": "O2* → O2(g)", "rev-vdW-DF2": [1.0, 1.0, 5.8, 7.5, 8.7], "r²SCAN+rVV10": [0.82, 0.82, 7.7, 9.1, 10.1], "optB88-vdW": [1.02, 1.02, 5.5, 7.3, 8.5], "RPBE": [0.36, 0.36, 12.6, 13.1, 13.1], "log10_prefactor": 16.3}], "NH3*": [{"step": "NH3* → NH3(g)", "rev-vdW-DF2": [1.19, 1.19, 3.7, 5.6, 7.0], "r²SCAN+rVV10": [1.3, 1.3, 2.4, 4.6, 6.1], "optB88-vdW": [1.17, 1.17, 3.9, 5.8, 7.2], "RPBE": [0.64, 0.64, 9.5, 10.4, 11.1], "log10_prefactor": 16.1}, {"step": "NH3* + O* → NH2* + OH*", "rev-vdW-DF2": [0.55, 1.15, 1.0, 3.0, 4.4], "r²SCAN+rVV10": [0.57, 1.22, 0.3, 2.4, 3.9], "optB88-vdW": [0.58, 1.14, 1.1, 3.1, 4.5], "RPBE": [0.66, 1.13, 3.2, 4.6], "bonds_at_the_saddle": "N–H 2.07 Å, H–O 0.99 Å", "log10_prefactor": 13.1}, {"step": "NH3* → NH2* + H*", "rev-vdW-DF2": [-0.18, 1.21, 1.0, 3.0, 4.4], "r²SCAN+rVV10": [-0.24, 1.24, 0.7, 2.8, 4.2], "optB88-vdW": [-0.12, 1.27, 0.4, 2.5, 3.9], "RPBE": [-0.01, 1.36, -0.6, 3.2], "bonds_at_the_saddle": "N–H 1.42 Å", "log10_prefactor": 13.7}], "chd*": [{"step": "chd* → cyclo[CH2CHCHCHCHCH]* + H*", "rev-vdW-DF2": [-0.78, 0.02, 13.0, 13.1, 13.1], "r²SCAN+rVV10": [-0.83, 0.02, 13.0, 13.1, 13.1], "optB88-vdW": [-0.72, 0.09, 13.0, 13.1, 13.1], "RPBE": [-0.64, 0.1, 12.9, 12.9, 13.0], "bonds_at_the_saddle": "C–H 1.39 Å", "log10_prefactor": 13.2}, {"step": "chd* → chd(g)", "rev-vdW-DF2": [2.48, 2.48, -8.4, -3.8, -0.6], "r²SCAN+rVV10": [2.89, 2.89, -12.8, -7.4, -3.7], "optB88-vdW": [2.29, 2.29, -6.4, -2.1, 0.8], "RPBE": [0.72, 0.72, 10.3, 11.7, 12.6], "log10_prefactor": 18.0}], "CO*": [{"step": "CO* → CO(g)", "rev-vdW-DF2": [2.03, 2.03, -5.3, 0.8], "r²SCAN+rVV10": [2.22, 2.22, -7.3, -3.4, -0.6], "optB88-vdW": [1.99, 1.99, -4.8, -1.3, 1.1], "RPBE": [1.65, 1.65, 3.7], "log10_prefactor": 16.2}, {"step": "CO* → C* + O*", "rev-vdW-DF2": [-0.25, 2.03, -8.7, -5.1, -2.5], "r²SCAN+rVV10": [-0.44, 2.07, -9.1, -5.4, -2.8], "optB88-vdW": [-0.18, 2.13, -9.8, -5.9, -3.2], "RPBE": [0.21, 2.42, -12.9, -8.5, -5.4], "bonds_at_the_saddle": "C–O 1.77 Å", "log10_prefactor": 12.8}]}, "the_precursor_alone": {"about": "One dose and purge of the precursor on the clean face at 400 °C, in rev-vdW-DF2's simulation.", "gases_given_off_less_taken_up_per_nm2": {"CO(g)": 370000, "H2(g)": 120000, "Ru(chd)(CO)3(g)": -120000, "C6H6(g)": 120000, "chd(g)": 2.4}, "left_on_each_nm2": {"CCHC*": 0.75, "C2*": 0.13}, "one_of_its_routes": "Ru(chd)(CO)3(g) → Ru(s) + C6H6(g) + 3 CO(g) + H2(g)", "steps": [{"step": "Ru(chd)(CO)3(g) → Ru(chd)(CO)3*", "values": "as above"}, {"step": "Ru(chd)(CO)3* → Ru(cyclo[CH2CHCHCHCHCH])(CO)3* + H*", "values": "as above"}, {"step": "Ru(cyclo[CH2CHCHCHCHCH])(CO)3* → Ru(CO)3* + cyclo[CH2CHCHCHCHCH]*", "values": "as above"}, {"step": "cyclo[CH2CHCHCHCHCH]* → C6H6* + H*", "values": "as above"}, {"step": "C6H6* → C6H6(g)", "values": "as above"}, {"step": "Ru(CO)3* → Ru(CO)2* + CO*", "values": "as above"}, {"step": "Ru(CO)2* → Ru(CO)* + CO*", "values": "as above"}, {"step": "Ru(CO)* → Ru* + CO*", "values": "as above"}, {"step": "CO* → CO(g)", "times": "3", "values": "as above"}, {"step": "2 H* → H2*", "rev-vdW-DF2": [0.71, 0.75, 5.9, 7.5, 8.5], "r²SCAN+rVV10": [0.77, 0.79, 5.4, 7.0, 8.2], "optB88-vdW": [0.67, 0.72, 6.4, 7.9, 8.9], "RPBE": [0.66, 0.7, 6.5, 7.9, 9.0], "bonds_at_the_saddle": "H–H 1.18 Å", "log10_prefactor": 14.1}, {"step": "H2* → H2(g)", "values": "as above"}, {"step": "Ru* → Ru(s)", "values": "as above"}]}, "by_thermodynamics": {"about": "Each reactant's most favourable overall reaction by itself or with the film, whatever its rate, among the calculated solids and this network's gases, by rev-vdW-DF2's free energy at 300 °C.", "Ru(chd)(CO)3": {"reaction": "Ru(chd)(CO)3(g) → Ru(s) + 11/2 C(s) + 3/2 CO2(g) + 2 CH4(g)", "electronic energy, and free energy at 200, 300 and 400 °C with each gas at 1 bar, in eV": {"rev-vdW-DF2": [-3.62, -4.99, -5.26, -5.51], "r²SCAN+rVV10": [-3.72, -5.1, -5.36, -5.61], "optB88-vdW": [-3.59, -4.96, -5.23, -5.48], "RPBE": [-2.92, -4.29, -4.55, -4.81]}, "agreement": "The functionals agree on the sign at 300 °C, where they differ by up to 0.81 eV, or 16% of its mean size."}, "O2": {"reaction": "Ru(s) + O2(g) → RuO2(s)", "electronic energy, and free energy at 200, 300 and 400 °C with each gas at 1 bar, in eV": {"rev-vdW-DF2": [-3.52, -2.56, -2.37, -2.18], "r²SCAN+rVV10": [-3.73, -2.77, -2.58, -2.4], "optB88-vdW": [-3.79, -2.83, -2.64, -2.45], "RPBE": [-2.5, -1.54, -1.35, -1.16]}, "agreement": "The functionals agree on the sign at 300 °C, where they differ by up to 1.29 eV, or 58% of its mean size."}, "NH3": {"reaction": "NH3(g) → 3/2 H2(g) + 1/2 N2(g)", "electronic energy, and free energy at 200, 300 and 400 °C with each gas at 1 bar, in eV": {"rev-vdW-DF2": [0.84, -0.01, -0.12, -0.24], "r²SCAN+rVV10": [0.99, 0.14, 0.03, -0.09], "optB88-vdW": [0.77, -0.08, -0.19, -0.31], "RPBE": [0.8, -0.05, -0.16, -0.28]}, "agreement": "The functionals disagree on the sign at 300 °C, where they differ by up to 0.22 eV, or 176% of its mean size."}}, "decomposition_in_the_gas": {"method": "Single points in Gaussian bases in our DFT code, on PBE0-D3(BJ) structures, for the single steps that a search with the learned potential OrbMol-v2 found likeliest. Saddles have transition-state theory's rates, and bonds that break without one a ceiling, from rejoining at every collision. The rates are for 10 Pa of the vapour in 100 Pa of N2, and are forward ones alone, so less is lost where the products rejoin. Surfaces, chains and routes of several steps aren't counted, and can be far faster. Against 5 measured rates of silanes' and aluminium alkyls' eliminations at high pressure, the rates were off by a mean factor of 18.1 in ωB97M-V, 19.8 in PBE0-D3(BJ) and 86.0 in r²SCAN-D4. As free-energy barriers, in ωB97M-V, 8 differences between them of over 0.2 eV (0.68 on average) were 29% off, and 100% had the right sign. So ωB97M-V missed our pass mark (tenfold, with differences under 50% off and 85% right in sign). No transition metal's rate was checked, nor the slowing at low pressure. These rates aren't in the simulation.", "Ru(chd)(CO)3": {"fastest_at_400_°C": "Ru(chd)(CO)3 → Ru(chd)(CO)2 + CO", "doubts": ["A cyclic diene can pass its hydrogens to the metal and on to another ligand, or lose them as H2, in several steps, which the total lacks."], "log10 of a ceiling on the calculated channels' forward rate per second at 200, 300 and 400 °C": {"ωB97M-V": [0.9, 4.0, 5.7], "PBE0-D3(BJ)": [-1.1, 2.3, 4.6], "r²SCAN-D4": [-1.6, 1.9, 4.3], "ωB97M(2)": [-0.6, 2.7, 4.9], "CCSD(T)": [0.6, 3.7, 5.6]}}, "O2": {"fastest_at_400_°C": "O2 → 2 O", "log10 of a ceiling on the calculated channels' forward rate per second at 200, 300 and 400 °C": {"ωB97M-V": [-48.3, -38.7, -32.0], "PBE0-D3(BJ)": [-49.1, -39.4, -32.5], "r²SCAN-D4": [-51.4, -41.2, -34.1], "ωB97M(2)": [-47.9, -38.4, -31.7], "CCSD(T)": [-45.8, -36.6, -30.2]}}, "NH3": {"fastest_at_400_°C": "NH3 → NH2 + H", "log10 of a ceiling on the calculated channels' forward rate per second at 200, 300 and 400 °C": {"ωB97M-V": [-38.2, -29.6, -23.6], "PBE0-D3(BJ)": [-36.8, -28.6, -22.7], "r²SCAN-D4": [-36.3, -28.1, -22.3], "ωB97M(2)": [-38.4, -29.8, -23.8], "CCSD(T)": [-37.9, -29.4, -23.5]}}}}, "simulated_growth": {"about": "Simulated every 25 °C. Growth is the metal's atoms a nm² in the last cycle, and counts from 0.15. It's unlimited, as in chemical vapour deposition, if it's over 30 or if a dose of the precursor by itself still deposits over a quarter as much after 200 to 1,900 s of it, on the shared steps, which lack any traps or routes that this cycle's add. That deposit may then still be changing, by tenfold or more. What one reactant deposits otherwise is named at about that share, and etching is a net loss of the metal. Such rates assume an endless supply of gas. Self-limited growth needn't be saturated, since the cycle may clear the residues that stop a reactant by itself. A window is where growth is self-limited, the metal's share of the deposit is within 9 at.% of the film's, the precursor doesn't go on depositing with its residues, and no foreign solid is named. One is named only if it's favoured at the end of every dose (in unlimited growth, of the precursor's), among the elements and the incomplete set of compounds, nearly all binary, that were calculated. The face also has to hold over one atom a nm² of each of its foreign elements, even if only in whole ligands, so a solid may be favoured within a window too. Of several, the one that gains most for each of its atoms is named, though another may be more stable. All four functionals put every checked deposition from a halide, a carbonyl or RuO4 too far uphill, by about half of its enthalpy's mean size, so a lack of growth, or etching, may be false even where they agree.", "doubt": "The precursor's carbon has no sink in the model's main runs, so any that stays shuts the face, and limits the growth by assumption. A lack of deposition by the precursor alone, or a window's upper end, is therefore no sign that it's stable. In the other limit, if its carbon can also become graphite with no barrier, which may be too easy, the precursor alone first goes on depositing at 100 °C in rev-vdW-DF2. Only bare C atoms and chains become graphite, so any other fragments can jam the face, and delay that by over 100 K. RuO2 leaves as fast as its vapour pressure in the model allows at 500 °C in RPBE. That rate is an upper bound, and the pressure can be several powers of ten off, so any etching, onset or end of growth there is unsure. Whether rev-vdW-DF2 has a window rests on which adsorbates are assumed to crowd each other.", "rev-vdW-DF2": {"°C": [100, 200, 250, 300, 350, 400], "Ru in a cycle": [6.6, 49, 960, 11000, 75000, 130000, 120000], "Ru from the precursor alone, with no sink for its carbon": [0.81, 42, 960, 100000], "Ru from the precursor alone, if its residues can form solids, and its carbon graphite, with no barrier": [0.81, 42, 960, 11000, 76000, 130000, 120000], "C left in broken ligands by its first dose": [0, 0, 0, 0.075, 0.91, 4.7, 11]}, "r²SCAN+rVV10": {"outcomes": {"50 to 75 °C": "self-limited growth, with solid RuO2 favoured", "100 to 125 °C": "self-limited growth", "150 to 575 °C": "unlimited growth, with solid C favoured", "600 to 650 °C": "unlimited growth, with solid C favoured; the precursor by itself deposits more if its residues can form RuC (which is unstable to its elements at 300 °C, and so stands for an impure film)"}, "°C": [100, 200, 250, 300, 350, 400], "Ru in a cycle": [4.0, 11, 200, 2800, 25000, 120000, 120000], "Ru from the precursor alone, with no sink for its carbon": [0.19, 6.9, 190, 2700, 5500, 12000, 57000], "Ru from the precursor alone, if its residues can form solids, and its carbon graphite, with no barrier": [0.19, 6.9, 190, 2800, 25000, 120000, 120000], "still_changing_in_the_last_cycle": "75 °C", "C left in broken ligands by its first dose": [0, 0, 0, 0.014, 0.17, 1.1, 3.9]}, "optB88-vdW": {"outcomes": {"50 °C": "self-limited growth, with solid RuO2 favoured", "75 °C": "self-limited growth", "100 to 150 °C": "unlimited growth", "175 to 550 °C": "unlimited growth, with solid C favoured", "575 to 600 °C": "unlimited growth, with solid C favoured; the precursor by itself deposits more if its residues can form RuC (which is unstable to its elements at 300 °C, and so stands for an impure film)", "625 to 650 °C": "unlimited growth, with solid C favoured"}, "°C": [100, 200, 250, 300, 350, 400], "Ru in a cycle": [8.2, 110, 1900, 19000, 91000, 130000, 120000], "Ru from the precursor alone, with no sink for its carbon": [2.4, 100, 1900, 18000], "Ru from the precursor alone, if its residues can form solids, and its carbon graphite, with no barrier": [2.4, 100, 1900, 19000, 89000, 130000, 120000], "C left in broken ligands by its first dose": [0, 0, 0, 6.3]}, "RPBE": {"°C": [100, 200, 250, 300, 350, 400], "Ru in a cycle": [0, 0, 900, 2900, 7800, 16000], "Ru from the precursor alone, with no sink for its carbon": [900, 2700, 450, 110], "Ru from the precursor alone, if its residues can form solids, and its carbon graphite, with no barrier": [900, 2900, 7600, 12000], "C left in broken ligands by its first dose": [0, 0, 0, 0, 0.017, 0.49], "at_150_°C_where_the_cycles_give_no_growth": {"most_limiting_step": "Ru(cyclo[CH2CHCHCHCHCH])* → Ru* + cyclo[CH2CHCHCHCHCH]*, in the dose and purge of NH3. Its barrier on the bare face is 0.95 eV. Made ten times faster both ways, it raises the growth a few cycles later from 3.9e-06 to 1.7e-05, the most of 5 tried that pile up no residue. Over the last 20 of 200 more cycles the mean growth is 1.7e-05 with that haste, and 3.9e-06 without. It makes a bare adatom, which real growth may not need."}}, "rev-vdW-DF2, if every adsorbate crowds every other": {"50 to 500 °C": "no growth of Ru, with solid RuO2 favoured", "525 °C": "no growth of Ru", "550 to 575 °C": "unlimited growth, with solid C favoured", "600 °C": "unlimited growth, with solid C favoured; the precursor by itself deposits more if its residues can form RuC (which is unstable to its elements at 300 °C, and so stands for an impure film)", "625 to 650 °C": "unlimited growth, with solid C favoured"}}, "one_simulated_cycle": {"about": "Cycle 24 of rev-vdW-DF2's simulation at 75 °C, on each nm². Only the largest amounts are given.", "doses": [{"dose": "Ru(chd)(CO)3", "gases_given_off_less_taken_up": {"Ru(chd)(CO)3(g)": -5.3, "C6H6(g)": 4.8, "CO2(g)": 4.4, "H2(g)": 4.2, "chd(g)": 0.45, "CO(g)": 0.071}, "left_after_its_purge": {"O*": 12, "CO*": 11, "H*": 5.1}}, {"dose": "O2", "gases_given_off_less_taken_up": {"CO2(g)": 11, "O2(g)": -7.9, "H2(g)": 0.58}, "left_after_its_purge": {"O*": 16, "H*": 3.9}}, {"dose": "NH3", "gases_given_off_less_taken_up": {"H2(g)": 0.037}, "left_after_its_purge": {"O*": 16, "H*": 3.9}}]}, "simulated_window_up_to_400_°C": {"rev-vdW-DF2": "50 to 100 °C", "r²SCAN+rVV10": "100 to 125 °C", "optB88-vdW": "75 °C", "RPBE": "none", "agreement": "The functionals disagree on whether there is one.", "rev-vdW-DF2, if every adsorbate crowds every other": "none", "what the precursor's own deposition leaves of each window if its carbon can also become graphite with no barrier": {"rev-vdW-DF2": "50 to 100 °C", "r²SCAN+rVV10": "100 to 125 °C", "optB88-vdW": "75 °C"}, "caveat": "Within rev-vdW-DF2's window, a long dose of the precursor by itself favours solid C. It might go on decomposing on that solid, which the model can't show, so a real window may end far lower.", "solids_within_a_cycle": "At 75 °C rev-vdW-DF2 favours solid RuO2 after O2, by 0.86 eV an atom; and RuO2 after NH3, by 0.71 eV an atom. The model keeps such atoms on top, for another dose to remove, so a real film may be less pure, or that solid.", "self-limited growth, without the window's other conditions": {"rev-vdW-DF2": "50 to 100 °C", "r²SCAN+rVV10": "50 to 125 °C", "optB88-vdW": "50 to 75 °C", "RPBE": "none"}}}